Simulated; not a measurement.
{"film": "amorphous In–Ga oxide (In:Ga = 1:2)", "defect": "one H in an oxygen vacancy", "method": "Plane-wave PAW DFT in VASP 6.6.1, with the potentials In_d, Ga_d_GW, Zn, O and H, at 450 eV, in a periodic amorphous cell of about 72 metal atoms, made self-consistent at the one k-point (¼, ¼, ¼). Each run begins with a rough one in PBEsol, which in a charged cell gives a BRMIX warning, as it starts from neutral atoms. Every run is a single point at a structure that r²SCAN relaxed in our DFT code, in a cell that a learned potential had quenched. A defect's structure is a minimum from a search about one site. It needn't be the lowest there, nor its charge the stable one. The cell has one defect for about 100 O, and a uniform background cancels any charge. Its O are matched to the perfect film's by the least movement, which also names any vacant site, and a distance from the defect is from the nearest of that site and its H. r²SCAN and LAK are meta-GGAs, and HSE06 is a screened hybrid. A hyperfine coupling, as ESR or ENDOR sees it, is between the cell's one unpaired electron and a nucleus, with the atoms at rest, scalar relativity and no spin–orbit coupling. It has an isotropic (Fermi contact) part and a dipolar one, and its principal values include both. The core's polarisation is included for O, and left out for the metals. The nuclear g-factors are 5.586 for ¹H, −0.758 for ¹⁷O, 1.231 for ¹¹⁵In, 1.344 for ⁶⁹Ga and 0.350 for ⁶⁷Zn, from PySCF's table. An atom's spin is that within its own sphere, so the atoms' spins add up to less than one, and H's small sphere holds only about 37% of a neutral H atom's. The spread is the share of the atoms over which the spin lies, by the participation ratio of their spins' sizes. The pattern's standard deviation is that in field of all the ESR lines together, resolved splittings included, from the couplings of all the cell's In, Ga and H, taken as those isotopes, over all directions, at a g of 2 and in a much greater field. It isn't one line's width, and where one nucleus gives most of it, ESR may see separate lines. In, Ga and Zn count as bonded to O within 2.65, 2.35 and 2.5 Å, and to H within 2.45, 2.2 and 2.25, and H to O within 1.3.", "film's_making": "The film is modelled by 8 cubic, periodic and stoichiometric cells of 180 atoms, with no surface and no hydrogen of their own. A learned potential cooled each from a melt, at 10 K/ps from 1,900 to 700 K, at no pressure. r²SCAN relaxed the cells to zero pressure, though a cube keeps a shear stress of about 1 GPa, and aged them: it put a vacancy (neutral, and +2) or a proton at each O, or a hydride beside each metal atom, relaxed, undid that and relaxed again, and kept any form that was over 0.04 eV lower with no O–O or metal–metal bond. A wider search can still find lower ones. A sputtered or ALD film isn't made so, and its structure may differ.", "known_errors": "Such a form is almost never the stable one, and many sites have none. Of about 2,100, 99% lay over the mean of the two neighbouring charges in HSE06, and a neutral H atom by 1.7 to 3.2 eV. In eight small radicals in r²SCAN, each element's largest principal values were on average within 3% of those of PySCF with all electrons. In another, whose spin lies in a p orbital of O, r²SCAN's isotropic part there was 50% too large, and HSE06's 4%. At a Zn with spin in its d shell, the core's term that is left out can exceed the isotropic coupling. In six defects' cells in r²SCAN, four k-points moved the largest isotropic coupling by at most 3%, though in three the gap closed, so a larger cell, which wasn't tried, might not hold the electron so. LAK's and HSE06's values are at r²SCAN's structure, and would differ at their own. No second code has repeated a film.", "lab_check": "Against the largest principal values at ten nuclei, of interstitial Zn in ZnSe, H in CaF₂, muonium in MgO and the radicals ZnH, GaO and InO, HSE06's median miss was 5%, with eight within 30%, which passes our bars of 15% and three quarters. r²SCAN's was 5%, and LAK's 6%. But the only Ga and In among them, in GaO and InO, were 46 and 68% too small in HSE06, 30 and 44% in r²SCAN, and 10 and 12% in LAK. We found no measured coupling of a vacancy, or in a film.", "series": "Hyperfine couplings: single H atoms in oxygen vacancies in amorphous In–Ga oxide (In:Ga = 1:2)", "cell": {"name": "cell 4, site 116", "atoms_with_no_defect": "In24 Ga48 O108", "side_Å": 13.1, "film's_density_g/cm³": 5.82}, "charge": "0", "hydrogen_is": "H on metal", "metals_about_the_vacant_site_in_the_perfect_film": "InGa2", "atoms_within_4_Å_of_the_defect_or_described_below,_by_their_numbers_in_this_cell,_xyz_in_Å": "the vacant site: 0.79 -0.55 -0.54; H 179: 0.00 0.00 0.00; Ga 24: 0.62 -0.98 1.08; In 22: 0.04 -0.71 -2.50; Ga 69: 2.47 1.01 0.05; O 136: 2.35 -0.32 1.27; O 79: 0.59 -2.79 0.57; O 175: 1.46 2.49 0.27; O 167: -0.07 -1.07 2.75; O 127: 3.33 0.62 -1.53; In 18: 1.48 -3.37 -1.29; O 102: -1.93 -2.24 -0.57; O 109: 1.19 0.97 -3.22; O 91: -1.94 -0.07 -2.59; O 95: 3.43 -2.48 -0.47; O 162: -1.30 2.90 0.89; O 170: 2.79 -1.27 -3.21; O 151: -0.55 2.86 -1.91; O 157: -0.24 -3.12 -2.66; Ga 31: 4.12 -1.14 -1.65; Ga 48: 0.06 3.69 -0.28; In 3: -1.43 -3.21 1.21; In 23: -3.36 -0.95 -1.28; Ga 71: -3.03 2.11 0.90; O 101: -3.77 0.29 0.51; O 147: -2.59 1.07 2.63; In 10: -2.20 -3.82 -1.92", "about_this_form": ["In r²SCAN this form's highest filled level lies over the conduction edge or within 0.3 eV of it, so in a larger cell the band may take its electrons."], "electrons": "one more than O²⁻, OH⁻, H⁻ and H₂ need", "spin's_spread": {"r²SCAN": 0.033, "LAK": 0.03, "HSE06": 0.027}, "atom_with_the_most_spin_in_its_sphere": {"r²SCAN": "In 22", "LAK": "In 22", "HSE06": "In 22"}, "nuclei,_which_are_any_H_and_the_atoms_with_the_most_spin_or_contact_density": [{"nucleus": "¹H of atom 179", "neighbours_(and_how_many_O_each_metal_has)": "Ga at 1.58 Å (3 O); nearest O at 2.69 and 2.90 Å", "spin_in_s,_p_and_d": {"r²SCAN": "0.018 0.001 0.000", "LAK": "0.018 0.001 0.000", "HSE06": "0.016 0.001 0.000"}, "isotropic_coupling_MHz": {"r²SCAN": 71.7, "LAK": 71.4, "HSE06": 62.6}, "principal_values_MHz": {"r²SCAN": [67.1, 69.2, 78.7], "LAK": [66.7, 68.9, 78.8], "HSE06": [57.6, 59.9, 70.3]}}, {"nucleus": "¹¹⁵In of atom 22", "neighbours": "O at 2.08, 2.16, 2.20 and 2.44 Å; nearest metal Ga at 3.06 Å", "from_the_defect_Å": 2.11, "in_the_perfect_film": "O at 2.05, 2.09, 2.14, 2.25 and 2.25 Å; nearest metal Ga at 3.04 Å", "moved_from_there_Å": 0.06, "spin_in_s,_p_and_d": {"r²SCAN": "0.183 0.074 -0.002", "LAK": "0.199 0.083 -0.006", "HSE06": "0.213 0.074 0.001"}, "isotropic_coupling_MHz": {"r²SCAN": 5859, "LAK": 6088, "HSE06": 6165}, "principal_values_MHz": {"r²SCAN": [5785, 5790, 6002], "LAK": [6004, 6011, 6251], "HSE06": [6085, 6091, 6319]}}, {"nucleus": "¹⁷O of atom 157", "neighbours_(and_how_many_O_each_metal_has)": "Ga at 1.90 Å (4 O), In at 2.21 Å (5 O), In at 2.21 Å (6 O), In at 2.44 Å (4 O)", "from_the_defect_Å": 3.49, "in_the_perfect_film": "Ga at 1.93 Å (4 O), In at 2.17 Å (5 O), In at 2.25 Å (5 O), In at 2.37 Å (6 O)", "moved_from_there_Å": 0.26, "spin_in_s,_p_and_d": {"r²SCAN": "0.013 0.071 0.000", "LAK": "0.013 0.075 0.000", "HSE06": "0.014 0.072 0.000"}, "isotropic_coupling_MHz": {"r²SCAN": -121, "LAK": -121, "HSE06": -127}, "principal_values_MHz": {"r²SCAN": [-106, -107, -149], "LAK": [-107, -107, -148], "HSE06": [-111, -113, -158]}}, {"nucleus": "¹¹⁵In of atom 18", "neighbours": "O at 2.14, 2.14, 2.15, 2.21 and 2.29 Å; nearest metal Ga at 3.20 Å", "from_the_defect_Å": 3.0, "in_the_perfect_film": "O at 2.09, 2.11, 2.14, 2.17 and 2.29 Å; nearest metal In at 3.16 Å", "moved_from_there_Å": 0.16, "spin_in_s,_p_and_d": {"r²SCAN": "0.023 0.012 0.005", "LAK": "0.021 0.012 0.005", "HSE06": "0.024 0.013 0.005"}, "isotropic_coupling_MHz": {"r²SCAN": 713, "LAK": 586, "HSE06": 692}, "principal_values_MHz": {"r²SCAN": [694, 696, 748], "LAK": [565, 569, 624], "HSE06": [671, 673, 730]}}, {"nucleus": "¹⁷O of atom 109", "neighbours_(and_how_many_O_each_metal_has)": "Ga at 1.83 Å (4 O), Ga at 1.84 Å (4 O), In at 2.16 Å (4 O)", "from_the_defect_Å": 3.11, "in_the_perfect_film": "Ga at 1.84 Å (4 O), Ga at 1.85 Å (4 O), In at 2.14 Å (5 O)", "moved_from_there_Å": 0.07, "spin_in_s,_p_and_d": {"r²SCAN": "0.006 0.032 0.000", "LAK": "0.006 0.034 0.000", "HSE06": "0.006 0.033 0.000"}, "isotropic_coupling_MHz": {"r²SCAN": -55.1, "LAK": -55.8, "HSE06": -56.6}, "principal_values_MHz": {"r²SCAN": [-48.5, -48.6, -68.0], "LAK": [-49.1, -49.3, -68.9], "HSE06": [-49.6, -49.7, -70.4]}}, {"nucleus": "⁶⁹Ga of atom 24", "neighbours": "O at 1.81, 1.86 and 1.88 Å; H at 1.58 Å; nearest metal Ga at 2.90 Å", "from_the_defect_Å": 1.58, "in_the_perfect_film": "O at 1.84, 1.89, 1.91, 1.99 and 2.10 Å; nearest metal Ga at 2.78 Å", "moved_from_there_Å": 0.71, "spin_in_s,_p_and_d": {"r²SCAN": "0.006 0.014 0.003", "LAK": "0.007 0.014 0.003", "HSE06": "0.007 0.014 0.003"}, "isotropic_coupling_MHz": {"r²SCAN": 120, "LAK": 133, "HSE06": 125}, "principal_values_MHz": {"r²SCAN": [109, 110, 140], "LAK": [122, 123, 155], "HSE06": [114, 115, 145]}}, {"nucleus": "¹¹⁵In of atom 10", "neighbours": "O at 2.10, 2.10, 2.20, 2.21, 2.26 and 2.34 Å; nearest metal Ga at 3.08 Å", "from_the_defect_Å": 4.64, "in_the_perfect_film": "O at 2.09, 2.09, 2.20, 2.26, 2.32 and 2.37 Å; nearest metal Ga at 3.10 Å", "moved_from_there_Å": 0.04, "spin_in_s,_p_and_d": {"r²SCAN": "0.003 0.002 0.001", "LAK": "0.003 0.001 0.001", "HSE06": "0.003 0.002 0.001"}, "isotropic_coupling_MHz": {"r²SCAN": 101, "LAK": 77, "HSE06": 88}, "principal_values_MHz": {"r²SCAN": [98, 99, 106], "LAK": [74, 75, 82], "HSE06": [85, 86, 93]}}], "ESR_pattern's_standard_deviation_mT": {"whole": {"r²SCAN": 605.9, "LAK": 627.8, "HSE06": 636.8}, "without_the_nucleus_that_adds_most": {"r²SCAN": 75.1, "LAK": 61.6, "HSE06": 72.3}}, "run_times": ["r²SCAN single point with spin, and hyperfine couplings, in VASP (180 atoms): 2,273 s on 16 vCPUs (AMD EPYC).", "LAK single point with spin, and hyperfine couplings, in VASP (180 atoms): 2,787 s on 16 vCPUs (AMD EPYC).", "HSE06 single point with spin, and hyperfine couplings, in VASP (180 atoms): 4,220 s on 32 vCPUs (Intel Xeon)."]}